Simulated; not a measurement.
{"formula": "RbNa2YCl6", "space_group": "R3", "property": "band gap", "method": {"name": "HSE06, without phonons or spin–orbit coupling, but for the values that name the coupling", "program": "dft"}, "notes": ["HSE06's band edges were sought on its k-mesh, at points where the ground state's bands lie at or near their edges, and where its own levels pointed to a narrower gap. So a place that symmetry doesn't fix is usually taken from those bands, and is only rough.", "Coordinates of k are in the reciprocal axes of the conventional cell."], "structure": {"cell": {"a": 7.098, "c": 19.275}, "sites": [["Rb", "3a", 0, 0, 0], ["Na", "3a", 0, 0, 0.2048], ["Na", "3a", 0, 0, 0.7224], ["Y", "3a", 0, 0, 0.5278], ["Cl", "9b", 0.0137, 0.3421, 0.1247], ["Cl", "9b", 0.0974, 0.7451, 0.284]], "relaxed_in": "r²SCAN+rVV10", "starting_structure": "a calculated one from the Alexandria database"}, "values": {"band_gap_eV": 6.74, "gap_type": "indirect, but nearly direct", "valence_top_at": "near k = (0, 0.39, 0.61)", "conduction_bottom_at": "near k = (0.33, 0, 0)", "least_direct_gap_eV": 6.75, "least_direct_gap_at": "near k = (0.38, −0.34, 0.22)", "band_gap_with_spin_orbit_eV": 6.71}, "ground_state": {"method": "r²SCAN+rVV10", "program": "dft", "energy_above_hull_meV_per_atom": 36, "band_gap_eV": 5.79, "magnetic_order": "none"}, "notes_on_the_results": {"notes": ["At their nearest, the two edges' k-points lie 0.21 Å⁻¹ apart.", "The gap with spin–orbit coupling is HSE06's, less the 0.03 eV that the coupling takes from the gap in r²SCAN on this structure."], "on_the_method": {"known_error": "In our tests on 19 halides to which it gave over 6 eV, HSE06 was 2 eV narrower than the measured gap on average."}}, "run_times": {"this_property": ["HSE06 single point with band energies (10 atoms, 25 k-points, bands at 6 k-points): 25 s on 16 vCPUs (Intel Xeon).", "r²SCAN single point, 2 runs (10 atoms): 15 s (50 k-points) and 17 s (162 k-points) on 4 vCPUs (Intel Xeon).", "r²SCAN single point with band energies, 2 runs (10 atoms, 50 k-points): 24 s (bands at 45 k-points) and 34 s (bands at 42 k-points) on 4 vCPUs (Intel Xeon).", "r²SCAN+SOC single point with band energies (10 atoms, 50 k-points, with a search for the band edges over many further k-points): 21 s on 16 vCPUs (Intel Xeon).", "Together these used 18 vCPU-minutes.", "Of these, the runs added for a study of the band edges with spin–orbit coupling (methods run: r²SCAN, r²SCAN+SOC) used 12 vCPU-minutes.", "A calculation may also rest on runs that weren't added for it."]}}